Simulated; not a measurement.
{"formula": "BaAgB9O15", "space_group": "R3c", "property": "band gap under pressure", "method": {"name": "r²SCAN, from cells of slightly less and more volume with the shape and atoms relaxed, at 0 K", "program": "dft", "known_error": "In our tests of r²SCAN on nine mostly stiff crystals without moments, the gap's dE/d ln V was on average 1.0 eV from the measured one and its dE/dP 7 meV per GPa, though a soft crystal's error per GPa can be many times that."}, "notes": ["The remaining notes are on the crystal's structure and ground state.", "r²SCAN puts Cu's and Ag's filled d levels too high, so such a compound's gap is typically 0.8 to 1.5 eV too narrow, and can close."], "caution": "Some of these results are doubtful; see the notes after them.", "values": {"gap_slope_with_pressure_meV_per_GPa": null, "gap_slope_with_log_volume_eV": null, "least_direct_gap_slope_with_log_volume_eV": null, "hydrostatic_bulk_modulus_GPa": 58.4}, "structure": {"cell": {"a": 11.238, "c": 17.462}, "sites": [["Ag", "6a", 0, 0, 0.009], ["Ba", "6a", 0, 0, 0.2153], ["B", "18b", 0.0539, 0.4504, 0.0374], ["B", "18b", 0.1075, 0.3351, 0.7636], ["B", "18b", 0.1188, 0.3804, 0.1528], ["O", "18b", 0.0082, 0.2522, 0.1481], ["O", "18b", 0.0866, 0.4097, 0.3804], ["O", "18b", 0.094, 0.5353, 0.976], ["O", "18b", 0.1507, 0.4744, 0.0936], ["O", "18b", 0.2041, 0.4272, 0.2143]], "relaxed_in": "r²SCAN", "starting_structure": "a guess, made by putting other elements into another crystal's structure, and relaxing or resizing it with learned potentials"}, "ground_state": {"method": "r²SCAN", "program": "dft", "energy_above_hull_meV_per_atom": 0, "band_gap_eV": 4.4, "magnetic_order": "none"}, "notes_on_the_results": {"notes": ["With 2% less and more volume (steps of 0.02 in ln V), and the shape and atoms relaxed, the pressure changes by +1.22 and −1.12 GPa, which is a bulk modulus of 58.4 GPa. Each 1% of volume changes a by 0.45% and c by 0.09%.", "The r²SCAN gap changes by +31 meV when squeezed and by −40 meV when stretched. Those make no single slope. The squeezed side alone gives a dE/d ln V of −1.55 eV and the stretched side −2.02, and neither counts as a result.", "The least direct gap changes by +31 meV when squeezed and by −40 meV when stretched. Those make no single slope. The squeezed side alone gives a dE/d ln V of −1.55 eV and the stretched side −2.02, and neither counts as a result."]}, "run_times": {"this_property": ["r²SCAN relaxation in a fixed cell, 5 runs (52 atoms, 80 k-points): from 35 s (2 steps) to 68 s (5 steps) on 16 vCPUs (AMD EPYC), summing to 4.3 min.", "r²SCAN single point with band energies, 3 runs (52 atoms, 3×3×3 k-mesh, bands at 8 k-points): 14 to 18 s each on 16 vCPUs (AMD EPYC), summing to 48 s.", "Together these used 81 vCPU-minutes."]}}